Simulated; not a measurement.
{"formula": "LuScNi4", "space_group": "F-43m", "property": "Bader charges", "method": {"name": "r²SCAN, with Bader's analysis of the density", "program": "our DFT code", "known_error": "In our tests on over 100 crystals, our DFT code's and VASP's mean charges of an element differed by 0.01 e in the median, and by about 0.3 e at most, in perchlorates, where our DFT code's match a calculation with all the electrons."}, "notes": ["A Bader charge is not an oxidation state: in a salt it's usually smaller, and in an alloy it also counts how the atoms share the space.", "Our own script averages the atoms' charges, and gives any maximum of the density on a bond between two like atoms of a non-metal or metalloid to those atoms.", "Electrons between the atoms, as in an electride, count as an atom's unless the density has a maximum there."], "structure": {"cell": {"a": 6.926}, "sites": [["Lu", "4a", 0, 0, 0], ["Sc", "4c", 0.25, 0.25, 0.25], ["Ni", "16e", 0.6248, 0.6248, 0.6248]], "relaxed_in": "r²SCAN", "starting_structure": "a calculated one from the Alexandria database"}, "values": {"mean_charges_e": {"Lu": 1.43, "Sc": 1.49, "Ni": -0.73}, "mean_basin_volumes_Å3": {"Lu": 13.9, "Sc": 10.8, "Ni": 14.6}}, "ground_state": {"method": "r²SCAN", "program": "our DFT code", "energy_above_hull_meV_per_atom": 1, "magnetic_order": "none"}, "run_times": {"this_property": ["Our DFT code, r²SCAN single point with Bader charges (6 atoms, 10×10×10 k-mesh): 26 s on 4 vCPUs (Intel Xeon)."]}}